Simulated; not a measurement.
{"formula": "Ba4ZrRu3O12", "space_group": "R-3m", "property": "magnetocrystalline anisotropy and orbital moments", "method": {"name": "r²SCAN with spin–orbit coupling, in the projected form, by second variation", "program": "dft", "known_error": "Our tests hardly cover such a crystal, and so don't give its error. r²SCAN has no unique form for spins that can tilt. On 60 random magnets with small cells, in the DFT code but with older PAW data and coarser k-meshes, the spin–orbit part in its multicollinear form, which we trust less, differed from the projected form's by a median of 21%, and had the other sign for 6. In the projected form, second variation came within 10% of self-consistent runs for 56 of the 58 of those that had both."}, "notes": ["These values belong to the calculated collinear order, which may well not be the real one, and another order would have others.", "With 4d and 5d ions we have set three insulators against measurements, whose sizes are uncertain by a factor of two or three. For SrRu₂O₆ and NaOsO₃ r²SCAN gave the measured easy axis, but a smaller size, by up to about five times, or fifteen with canting left out. For (NH₄)₂ReF₆, with rubidium standing in for its ammonium, it gave about twice the size that a powder's susceptibility suggests, and the other sign.", "The anisotropy is for 0 K, and includes the dipolar energy. We haven't tested the orbital moments against measurements.", "The remaining notes are on the crystal's structure and ground state.", "r²SCAN can choose the wrong magnetic order, or give one to a crystal that really has none."], "caution": "The crystal's structure or ground state is in some doubt; see the notes after the results.", "values": {"anisotropy_constant_MJ_per_m3": -6.04, "anisotropy_energy_meV_per_magnetic_atom": -5.3, "easy_plane_at_right_angles_to": "[−0.03 −0.07 1]", "direction_is_clear_of_the_known_error": null, "orbital_moments_μB": {"spins along [−0.03 −0.07 1]": {"Ru2": -0.013, "O1": 0.005, "O2": 0.003}, "spins along a": {"Ru2": -0.001, "O1": 0.004, "O2": 0.003}}}, "structure": {"cell": {"a": 5.809, "c": 28.89}, "sites": [["Ba", "6c", 0, 0, 0.129], ["Ba", "6c", 0, 0, 0.2865], ["Zr", "3a", 0, 0, 0], ["Ru", "3b", 0, 0, 0.5], ["Ru", "6c", 0, 0, 0.4127], ["O", "18h", 0.1553, 0.8447, 0.4556], ["O", "18h", 0.1633, 0.8367, 0.6256]], "relaxed_in": "r²SCAN", "starting_structure": "a calculated one from the Materials Project"}, "ground_state": {"method": "r²SCAN", "program": "dft", "energy_above_hull_meV_per_atom": 0, "magnetic_order": "antiferromagnetic", "kind_of_order_is_decided_in_this_method": false}, "notes_on_the_results": {"notes": ["These values may be far off, even in sign, since it is an insulator whose Ru has a d orbital of the minority spin that is 63% full.", "In the calculated order, spins are opposed in all of the Ru2–Ru2 pairs at 5.04 Å and in 1/3 at 5.68 Å. An element's sites are numbered as they come in the structure. The real crystal's pattern can be another.", "Spin–orbit coupling is added to the collinear state by second variation. In r²SCAN the spin moments within atomic spheres are Ru2 ±1.12, O1 ±0.10, O2 ±0.07 μB. Without spin–orbit coupling, and on a rough k-mesh, the gap is about 0.4 eV.", "The spins come out lying in the plane at right angles to [−0.03 −0.07 1]. Along [−0.03 −0.07 1] they cost 5.30 meV per magnetic atom more, so K = −6.04 MJ/m³, to within about 0.01 from the k-points and their smearing. Within the plane, a is easier than [0.50 1 0] by 0.07 meV per magnetic atom. The order has less symmetry than the crystal, and this is for the domain whose spins are reversed by the shortest step along [110] and kept by that along a.", "In meV per magnetic atom, the energy along a less that along [−0.03 −0.07 1] is made of −5.30 from spin–orbit coupling in second variation and +0.00 from the dipolar fields between the atoms (without a sample's shape). Half the change in each element's spin–orbit energy is Ba +0.33, Zr −0.04, Ru −5.59, O −0.07. That splits what two elements cause together equally between them, and would add up to the first part if second order were exact.", "Orbital moments are means over a site's atoms, projected on orthogonalised (Löwdin) atomic orbitals, in second variation, and positive where parallel to the atom's spin.", "The dipolar part is summed over the spin density of the run without spin–orbit coupling. It leaves out each atom's field on itself, taking an atom to be all the points that lie nearest to it. With touching spheres as the atoms, it would be −0.01 meV per magnetic atom, in place of +0.00.", "In its projected form, r²SCAN sees the spin density only along the direction that is being tested, so a tilt of the spins away from that direction has no exchange field.", "The finest k-mesh has 360 points, with a smearing of 0.05 eV. The directions are compared by their free energies at that smearing. The PAW data and the cutoff, of 594 eV, are the defaults of the DFT code.", "The remaining notes are on the crystal's structure and ground state.", "The magnetic order is undecided, since the states that were compared may fill their orbitals differently.", "Without a U, the gap in r²SCAN of a compound with moments on an open d shell can be several times too narrow.", "The ground state leaves out spin–orbit coupling, which is strong on Ru, and can change or remove the moments, and with them the order and any gap."]}, "run_times": {"this_property": ["r²SCAN single point (40 atoms, 45 k-points, spin-polarised): 47 s on 8 vCPUs (Intel Xeon).", "NumPy and SciPy, dipolar sum over the spin density: 31 s on 8 vCPUs (Intel Xeon).", "r²SCAN single point with force-theorem magnetic anisotropy, continued from the converged state (40 atoms, 45 k-points, 360-point k-mesh for the non-self-consistent bands, spin-polarised): 10 min on 8 vCPUs (Intel Xeon).", "Together these used 93 vCPU-minutes."]}}